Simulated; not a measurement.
{"what": "Decomposition of AlBr3 in the gas", "formula": "AlBr3", "about": "The first step by which one uncharged molecule falls into two, in the gas, which competes with atomic layer deposition. Routes of several steps, chains of radicals, reactions between molecules and those on surfaces weren't searched, and any of them can be far faster. The molecule is a precursor, a co-reactant or a possible by-product of a cycle that deposits a conductor, and may never have been made. Formulas show which atoms are joined, and no multiple bonds.", "method": {"program": "The DFT code, in Gaussian basis sets, with all electrons and scalar relativity (X2C), but for the values that are marked as in plane waves.", "search": "The learned potential OrbMol-v2 searched each species' shapes, conformers and spins. It also ranked the breaking of every bond outside a ring, and the usual eliminations, in which an atom or group moves through a ring of up to six to another that then leaves. It sought the saddles of up to six with low products. DFT followed the loss of each ligand from a metal, and what the potential found likeliest of the rest. Retro-ene steps, those that break two bonds of a ring, and most within one alkyl group weren't searched.", "structures": "The lowest few forms of each low spin, and the saddles, were relaxed in PBE0-D3(BJ), which also gave the harmonic vibrations. That used x2c-TZVPPall on C and H, and the energies' basis on other atoms.", "energies": "Single points on those structures, each with a search for lower electronic states, in x2c-TZVPPall (quadruple zeta from K on) with added diffuse functions, and with no counterpoise correction. Open shells are unrestricted, and so is a singlet where that lowers it. Each species has the spin that is lowest in ωB97M-V, which is the main method, and a saddle has the molecule's. ωB97M(2) is a double hybrid, which can fail badly for a partly filled d shell.", "CCSD(T)": "On restricted Hartree–Fock orbitals, in x2c-TZVPPall, plus MP2's change on going to x2c-QZVPPall with added diffuse functions. Hf to Hg instead have cc-pwCVTZ-PP and cc-pwCVQZ-PP, with core potentials. The valence is correlated, with any shells just under it. It isn't extrapolated to a complete basis.", "plane_waves": "Four functionals that are used on metals' surfaces are shown for comparison, and enter no rate. They are PAW single points on the same structures and spins, with 10 Å or more between periodic images, and cutoffs centred on 510 or 570 eV. RPBE has no dispersion, and optB88-vdW is close kin to rev-vdW-DF2, so their agreement shows little.", "thermal_terms": "An ideal gas of rigid rotors with unscaled harmonic vibrations, in one conformer. The entropy of modes under about 100 cm⁻¹ is damped by Grimme's formula. All the methods share these terms, and the spin–orbit shift.", "charges_and_bond_orders": "Intrinsic charges come from the DFT code's own form of intrinsic atomic orbitals, and bond orders are Wiberg–Mayer indices in similar orbitals.", "rates": "A channel with a saddle has transition-state theory's rate, with no tunnelling. One without is a rough ceiling, as no path was calculated: the equilibrium constant, times the rate at which its products would rejoin at every collision of hard spheres 5 Å across. That ceiling and kT/h cap every channel. A barrier to rejoining, a change of spin or the need to line up can make the real rate lower by powers of ten. Each is then slowed to 100 Pa of N2 by Lindemann and Hinshelwood's formula, with strong collisions and harmonic states. They're forward rates alone, and an error of 10 kJ/mol changes one 8-fold at 300 °C. The shared entropies' error can be tenfold too, and isn't in the spread."}, "check_against_measurements": "On 36 measured main-group bond enthalpies (nearly all to H, halogens or alkyls, and none of them to Ga or In), ωB97M-V is off by a mean of 10 kJ/mol (3.1%), and passes the marks that were set beforehand. Those had too few cases like this molecule's fastest channel to check it. Against 5 measured rates of silanes' and aluminium alkyls' eliminations at high pressure, the rates were off by a mean factor of 18.1 in ωB97M-V, 19.8 in PBE0-D3(BJ) and 86.0 in r²SCAN-D4. As free-energy barriers, in ωB97M-V, 8 differences between them of over 0.2 eV (0.68 on average) were 29% off, and 100% had the right sign. So ωB97M-V missed our pass mark (tenfold, with differences under 50% off and 85% right in sign). No transition metal's rate was checked, nor the slowing at low pressure.", "searched": {"starts_of_the_molecule": 20, "channels_ranked_by_the_learned_potential": 2, "saddles_sought": 0, "saddles_that_it_found": 0}, "channels": [{"reaction": "AlBr3 → AlBr2 + Br", "how": "a ligand leaves the metal", "products_less_the_molecule": {"enthalpy_at_298_K_kJ_per_mol": {"ωB97M-V": 403.1, "PBE0-D3(BJ)": 395.4, "r²SCAN-D4": 399.0, "ωB97M(2)": 407.5, "CCSD(T)": 408.6}, "agreement": "They agree on its sign, and span 13 kJ/mol, or 3% of ωB97M-V's.", "the_same_in_plane_waves": {"rev-vdW-DF2": 384.9, "r²SCAN+rVV10": 400.4, "optB88-vdW": 383.4, "RPBE": 363.3}, "spin–orbit_shift_within_those_kJ_per_mol (only degenerate radicals' and atoms' first-order lowering)": -15.4, "PBE0-D3(BJ)_entropy_at_298_K_and_1_bar_J_per_mol_K": 142}, "ceiling_on_the_forward_rate_at_300_°C": {"log10_per_s_in_100_Pa_of_N2": {"ωB97M-V": -22.9, "PBE0-D3(BJ)": -22.2, "r²SCAN-D4": -22.6, "ωB97M(2)": -23.3, "CCSD(T)": -23.4}, "in_ωB97M-V": {"at_high_pressure": {"log10_per_s": -19.6, "Arrhenius_energy_kJ_per_mol": 402, "log10_of_the_prefactor_per_s": 17.1}, "log10_of_the_share_of_10_Pa_of_this_reactant_that_this_step_alone_would_split_at_equilibrium": -12.6}}}], "these_channels_together": {"conditions": "10 Pa of the vapour in 100 Pa of N2. In ωB97M-V at 300 °C the fastest is AlBr3 → AlBr2 + Br, which has only a ceiling. It's for single molecules, with no oligomer counted.", "fastest_of_them_at_300_°C": "the same in every method", "log10_of_the_ceiling_on_the_forward_rate_per_s": {"100 °C": {"ωB97M-V": -41.9, "PBE0-D3(BJ)": -40.8, "r²SCAN-D4": -41.3, "ωB97M(2)": -42.5, "CCSD(T)": -42.6}, "200 °C": {"ωB97M-V": -30.3, "PBE0-D3(BJ)": -29.5, "r²SCAN-D4": -29.9, "ωB97M(2)": -30.8, "CCSD(T)": -30.9}, "300 °C": {"ωB97M-V": -22.9, "PBE0-D3(BJ)": -22.2, "r²SCAN-D4": -22.6, "ωB97M(2)": -23.3, "CCSD(T)": -23.4}, "400 °C": {"ωB97M-V": -17.7, "PBE0-D3(BJ)": -17.2, "r²SCAN-D4": -17.4, "ωB97M(2)": -18.1, "CCSD(T)": -18.1}}, "spread_across_methods_in_powers_of_ten": {"100 °C": 1.8, "200 °C": 1.4, "300 °C": 1.1, "400 °C": 1.0}, "°C_at_which_the_ceiling_on_the_forward_rate_reaches_0.01_per_s": {"ωB97M-V": "over 800", "PBE0-D3(BJ)": "over 800", "r²SCAN-D4": "over 800", "ωB97M(2)": "over 800", "CCSD(T)": "over 800"}, "°C_at_which_AlBr3 → AlBr2 + Br_alone_would_split_1%_of_10_Pa_of_its_reactant_at_equilibrium": {"ωB97M-V": "over 800", "PBE0-D3(BJ)": "over 800", "r²SCAN-D4": "over 800", "ωB97M(2)": "over 800", "CCSD(T)": "over 800"}}, "species": [{"species": "AlBr3", "spin_in_ωB97M-V": "singlet", "in_PBE0-D3(BJ)": {"ligands": [{"ligand": "Br", "count": 3, "distances_Å": {"Al–Br": [2.225]}, "summed_bond_order": 1.03, "intrinsic_charge_e": -0.27}], "centre's_charge_e": {"intrinsic": 0.82, "Bader": 2.31}, "dipole_moment_D": 0.01, "highest_filled_level_eV": -8.61, "orbital_gap_eV": 6.89, "zero_point_energy_kJ_per_mol": 9.5, "entropy_at_298_K_J_per_mol_K": 345, "atoms_Å": "Al 0.000 0.000 0.000; Br 0.687 1.050 1.837; Br -1.984 0.486 -0.882; Br 1.294 -1.542 -0.949"}}, {"species": "AlBr2", "spin_in_ωB97M-V": "doublet", "in_PBE0-D3(BJ)": {"ligands": [{"ligand": "Br", "count": 2, "distances_Å": {"Al–Br": [2.262]}, "summed_bond_order": 1.08, "intrinsic_charge_e": -0.28}], "centre's_charge_e": {"intrinsic": 0.57, "Bader": 1.55}, "atoms_Å": "Al 0.000 0.000 0.000; Br 1.201 1.010 1.630; Br 0.236 -2.224 -0.338"}}, {"species": "Br", "spin_in_ωB97M-V": "doublet"}], "relaxed_again_in_plane_waves": {"method": "From the same search, relaxed in rev-vdW-DF2 with the spin held, and with vibrations by finite differences. Its entropy is harmonic, at 1 bar, with softer modes raised to 50 cm⁻¹.", "species": [{"species": "AlBr3", "in_rev-vdW-DF2": {"spin": "singlet", "entropy_at_298_K_J_per_mol_K": 351, "wavenumbers_cm⁻¹_(imaginary_as_negative)": "87 87 162 221 488 488"}}]}, "run_times": ["search over shapes, conformers and spins, with the learned potential OrbMol-v2, 2 runs (3 to 4 atoms): 13 to 15 s each on 4 vCPUs (AMD EPYC, Intel Xeon).", "rev-vdW-DF2 relaxations and vibrations in plane waves, in the DFT code (4 atoms): 352 s on 8 vCPUs (AMD EPYC).", "single points in four functionals in plane waves, in the DFT code, 4 runs (1 to 4 atoms): 49 to 257 s each on 8 vCPUs (AMD EPYC).", "PBE0-D3(BJ) relaxations and vibrations, in the DFT code, 3 runs (1 to 4 atoms): 6 to 195 s each on 4 vCPUs (AMD EPYC).", "single points in four functionals, with PBE0's charges and bond orders, in the DFT code, 3 runs (1 to 4 atoms): 5 to 58 s each on 4 vCPUs (AMD EPYC).", "survey of the ways to fall apart, with the learned potential OrbMol-v2 (4 atoms): 20 s on 4 vCPUs (AMD EPYC).", "CCSD(T) in a triple-zeta basis, and MP2 in a quadruple-zeta one, in the DFT code, 2 runs (3 to 4 atoms): 18 to 22 s each on 8 vCPUs (AMD EPYC).", "CCSD(T) in a triple-zeta basis, and MP2 in a quadruple-zeta one, in the DFT code (1 atoms): 4 s on 4 vCPUs (AMD EPYC)."]}